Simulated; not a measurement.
{"formula": "KCdCl2F", "space_group": "P2_1/m", "property": "spin–orbit splittings at the band edges", "method": {"name": "r²SCAN with spin–orbit coupling", "program": "dft", "known_error": "In our tests on 11 semiconductors with no atom heavier than tellurium, r²SCAN's split-off energies were typically 5% under the measured ones (in Carrier and Wei, arXiv:cond-mat/0403409), while its gaps are usually too narrow, and its spin splittings have had only one test against measurement (Sakano et al., arXiv:1205.3005)."}, "notes": ["The bands, and so the gap, were made self-consistent with spin–orbit coupling, with no atom moved.", "The crystal has an inversion, which with time reversal keeps every level twofold, so no band's spins are split.", "Coordinates of k are in the reciprocal axes of the conventional cell.", "The remaining notes are on the crystal's structure and ground state.", "The gap of a halide in r²SCAN+rVV10 is typically 25 to 35% too narrow, by our tests."], "values": {"r²SCAN_gap_without_the_coupling_eV": 4.35, "r²SCAN_gap_with_the_coupling_eV": 4.35, "valence_top_at": "near k = (0.35, 0.19, 0.08)", "conduction_bottom_at": "Γ", "valence_spin_splitting_meV": 0, "valence_spin_splitting_coefficient_α_eV_Å": 0, "conduction_spin_splitting_meV": 0, "conduction_spin_splitting_coefficient_α_eV_Å": 0}, "structure": {"cell": {"a": 7.298, "b": 3.97, "c": 8.105, "beta": 101.87}, "sites": [["K", "2e", 0.1543, 0.25, 0.3595], ["Cd", "2e", 0.3409, 0.25, 0.8228], ["Cl", "2e", 0.5934, 0.25, 0.3654], ["Cl", "2e", 0.7096, 0.25, -0.0367], ["F", "2e", 0.0612, 0.25, 0.6785]], "relaxed_in": "r²SCAN+rVV10", "starting_structure": "a calculated one from the Alexandria database"}, "ground_state": {"method": "r²SCAN+rVV10", "program": "dft", "energy_above_hull_meV_per_atom": 43, "magnetic_order": "none"}, "notes_on_the_results": {"notes": ["Without the coupling, neither edge is a threefold level that lies clear of the other bands, so no split-off energy is given."]}, "run_times": {"this_property": ["r²SCAN single point, 2 runs (10 atoms): 9 s (48 k-points) and 20 s (180 k-points) on 4 vCPUs (Intel Xeon).", "r²SCAN single point with band energies (10 atoms, 48 k-points, bands at 101 k-points): 10 s on 16 vCPUs (Intel Xeon).", "r²SCAN single point with band energies (10 atoms, 48 k-points, bands at 59 k-points): 21 s on 4 vCPUs (Intel Xeon).", "r²SCAN+SOC single point with band energies (10 atoms, 48 k-points, with a search for the band edges over many further k-points): 11 s on 16 vCPUs (Intel Xeon).", "Together these used 8.9 vCPU-minutes."]}}